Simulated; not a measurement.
{"formula": "Pd5CuSn2", "space_group": "Pbam", "property": "relaxed structure and formation energy", "method": {"name": "r²SCAN", "program": "dft", "known_error": "On alloys and other crystals with few anions or none in our tests, it missed measured formation enthalpies by 0.05 eV per atom and volumes by 1.5% on average. Its competing phases and elements may have used any of our builds. Put on one zero, their energies agreed within 0.13 meV per atom in nine of ten, but about one magnetic run in fifty ended in another state."}, "notes": ["A learned potential took the relaxation's first steps, and DFT finished it. No distortion of lower symmetry was looked for, except any that an order of spins or orbitals brings, so the crystal may be unstable against one.", "The values with spin–orbit coupling rest on a further run, with no atom moved. All the others leave it out.", "The hull is built from a list of measured and predicted phases of these elements, in the same method. Most of those were relaxed by a learned potential and then loosely by DFT, which in a few left the potential's cell as it was.", "In our tests the cohesive energies of 22 transition metals missed by 0.4 eV per atom on average, and a compound carries its elements' errors in proportion.", "The states at the Fermi level are averaged over about 0.1 eV.", "A label such as Pd1 counts that element's sites, in the structure's order.", "The formation energy is relative to fcc Pd (ferromagnetic in r²SCAN, unlike the real metal; the moments lower that metal by about 10 meV per Pd atom), fcc Cu and grey Sn.", "Our list of phases has no other structure of this formula, so none was compared.", "r²SCAN puts grey tin, the reference for Sn, about 0.1 eV per atom too far below white tin, the metal (against the real difference in Mehl et al., arXiv:2010.07168). So a metal's formation energy can be about 0.1 eV too high for each Sn atom, as our fit to measured intermetallics also finds, with a wide scatter. That changes its energy above the hull only where elemental Sn is a competing phase."], "values": {"formation_energy_eV_per_atom": -0.435, "energy_above_hull_meV_per_atom": 13, "cohesive_energy_eV_per_atom": 4.3, "band_gap_eV": 0.0, "states_at_fermi_level_per_eV_per_atom": 0.42, "unenhanced_sommerfeld_coefficient_mJ_per_K2_per_mol_of_atoms": 1.0, "density_g_per_cm3": 11.02, "volume_Å3_per_atom": 15.7, "magnetic_order": "none", "formation_energy_with_spin_orbit_eV_per_atom": -0.43, "band_gap_with_spin_orbit_eV": 0.0, "states_at_fermi_level_with_spin_orbit_per_eV_per_atom": 0.42, "dimensions_of_bonding": 3, "is_polar": false, "nearest_neighbours_Å": {"Pd–Cu": 2.67, "Pd–Sn": 2.74}, "neighbours": {"Pd1": "4 Sn at 2.78 Å, 2 Cu at 2.79 Å and 6 Pd (4 at 2.85 and 2 at 2.87 Å) [cuboctahedron]", "Pd2": "1 Cu at 2.71 Å, 4 Sn (2 at 2.74 and 2 at 2.82 Å) and 7 Pd at 2.80 to 2.94 Å [cuboctahedron]", "Pd3": "2 Cu at 2.67 Å, 4 Sn at 2.75 to 2.84 Å and 6 Pd (2 at 2.85, 2 at 2.86 and 2 at 2.94 Å) [cuboctahedron]", "Cu": "8 Pd (4 at 2.67, 2 at 2.71 and 2 at 2.79 Å) and 4 Sn at 2.96 Å [cuboctahedron]", "Sn": "10 Pd at 2.74 to 2.84 Å and 2 Cu at 2.96 Å [cuboctahedron]"}, "shortest_distances_of_other_pairs_Å": {"Sn–Sn": 3.82}, "lowest_mixture_of_other_formulas": [{"formula": "Pd3Sn", "space_group": "Pm-3m", "share_of_atoms": 0.5, "formation_energy_eV_per_atom": -0.5, "structure_is_from": "the Materials Project"}, {"formula": "Pd2Sn", "space_group": "Pnma", "share_of_atoms": 0.375, "formation_energy_eV_per_atom": -0.528, "structure_is_from": "the Materials Project"}, {"formula": "Cu", "share_of_atoms": 0.125}], "energy_above_that_mixture_meV_per_atom": 13}, "structure": {"cell": {"a": 5.59, "b": 11.123, "c": 4.039}, "sites": [["Pd", "2a", 0, 0, 0], ["Pd", "4g", 0.0334, 0.2571, 0], ["Pd", "4h", 0.2173, 0.6121, 0.5], ["Cu", "2c", 0, 0.5, 0], ["Sn", "4h", 0.2171, 0.8671, 0.5]], "relaxed_in": "r²SCAN", "before_relaxation": {"source": "a calculated one from the Alexandria database", "space_group": "Pbam", "cell": {"a": 5.681, "b": 11.298, "c": 4.045}, "sites": [["Pd", "2a", 0, 0, 0], ["Pd", "4g", 0.0282, 0.2557, 0], ["Pd", "4h", 0.2224, 0.6143, 0.5], ["Cu", "2c", 0, 0.5, 0], ["Sn", "4h", 0.2235, 0.8689, 0.5]]}}, "notes_on_the_results": {"notes": ["The relaxed crystal is itself among the listed phases, one from Alexandria.", "No lower state came from starting with parallel spins."]}, "run_times": {"relaxation_and_ground_state": ["The learned potential PET-MAD, first guess at the structure, which DFT may not use (16 atoms): 12 s on 4 vCPUs (AMD EPYC).", "r²SCAN single point, 2 runs (16 atoms): 15 s (140 k-points, light settings) and 27 s (32 k-points, spin-polarised) on 4 vCPUs (Intel Xeon).", "r²SCAN single point, 3 runs (16 atoms): from 14 s (140 k-points, spin-polarised, light settings) to 22 s (378 k-points) on 16 vCPUs (Intel Xeon), summing to 53 s.", "r²SCAN relaxation (16 atoms, 168 k-points, 5 steps): 22 s on 16 vCPUs (Intel Xeon).", "r²SCAN single point with band energies (16 atoms, 180 k-points, bands at 170 k-points): 30 s on 16 vCPUs (Intel Xeon).", "r²SCAN single point with density of states (16 atoms, 108 k-points, 864-point k-mesh for the density of states): 25 s on 16 vCPUs (Intel Xeon).", "r²SCAN+SOC single point with density of states (16 atoms, 108 k-points, 864-point k-mesh for the density of states): 3.1 min on 16 vCPUs (Intel Xeon).", "Together these used 88 vCPU-minutes."]}}